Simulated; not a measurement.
{"material": "Sr5Al9", "space_group": "R-3m (166)", "method": "Plane-wave PAW DFT in our DFT code, on a perfect, fully ordered crystal, which may really be disordered, or stable only at another pressure or temperature. The main method, r²SCAN, relaxed it at 0 K within its space group, and searched its primitive cell for a lower electronic or magnetic state. Its Fermi surface is in r²SCAN, PBEsol, LAK (the meta-GGA of Lebeda, Aschebrock and Kümmel), HSE06 and r²SCAN with spin–orbit coupling, all from that structure and any moments, with no further search. Spin–orbit coupling is left out unless it's named. The interpolated bands were cut into sheets at a row of energies, for a thermal mean at 295 K, and Chambers's formula was summed over the electrons' semiclassical orbits on them, without magnetic breakdown. Except in any section on phonons, the scattering isn't calculated. Every state is assumed to have either the same mean free path λ or the same relaxation time, whose size then cancels from the weak-field Hall coefficient. In PBEsol and r²SCAN with spin–orbit coupling the sheets are the program's coarser ones, since the run with the usual ones failed. The Hall tensors for assumed scattering in PBEsol and r²SCAN with spin–orbit coupling, at 295 K, and any bands' parts of them, come instead from further runs, in which our own code summed the weak-field limit of Chambers's formula over the sheets' triangles, with no orbits. Those sheets were cut at the usual accuracy, though in PBEsol and r²SCAN with spin–orbit coupling without the program's optional refinement.", "definitions": "The Hall tensor R is that of E = (R B) × J, and is negative for electrons. Its mean is a third of its trace. The Hall density is 1/|eR|, from that mean, and counts the carriers only for a single round pocket. ρλ is the resistivity times an equal path, and its mean is that of the mean conductivity. The Hall mobility is the size of the mean R over the mean resistivity, so in an anisotropic metal it mixes directions. It's left out where the anisotropy is extreme, or puts it above the mobility for every choice of axes. The ballistic conductance is per area of the named plane. x lies along a, y in the plane of a and b, and z at right angles to both.", "tests": "Our tests, as shares of a Hall tensor's largest component (or of 0.5e-10 m³/C, if that is more), for assumed scattering: in the main method, finer meshes and sheets moved about 4,000 metals' tensors at 0 K by a median 0.3%, about one in 100 by over 10%, and the worst by 56%. Our own sum over the triangles stands in for the orbits where the usual sheets failed, where ρλ differs over tenfold between directions, or where the tensors at 0 and 295 K lie very far apart. In PBEsol, VASP with BoltzTraP2 repeated 131 cells of up to 8 atoms within a median 2.5% for equal paths and 5% for equal times, though a tenth were over about 20% off, and the worst 73%. The finer settings moved the mean transverse magnetoresistance at 100 T nm by a median 0.3% of itself and up to 20%, where it's over 0.001%. HSE06's k-mesh is twice as coarse as the others', and neither it nor the phonons' meshes were tested.", "lab_check": "Our Hall coefficients missed their lab check, which was fixed beforehand for equal paths. In 15 nonmagnetic compounds at room temperature, two of them silicides and none an aluminide, the main method's differed from the measured ones by a median 59%, with one sign wrong, and 5 of 14 elements' signs were wrong too. For equal times the compounds' differed by 57%, with no sign wrong. With the phonons' own scattering they differed by 39%, with no sign wrong, in the 14 that gave a value. Most of the measurements are of films or were read off figures, and three doubtful ones were left out. Other studies of three of our worst misses, which we looked for only afterwards, differ from those used by up to tenfold and lie nearer to ours, so these figures may overstate our errors up to twofold.", "series": ["The Al–Sr system: Hall coefficients"], "doubts": ["Some of these results are doubtful; see the notes after them."], "with_the_phonons'_scattering": "Its phonons weren't calculated, so its stability is unchecked too.", "Hall_coefficient_at_295_K_for_assumed_scattering_1e-10_m3_C": {"r²SCAN": {"equal_mean_free_paths": {"field along a": 6.21, "field along c": 3.18, "mean": 5.2}, "equal_relaxation_times": {"field along a": 5.5, "field along c": 5.18, "mean": 5.4}}, "PBEsol": {"equal_mean_free_paths": {"field along a": 3.77, "field along c": 3.0, "mean": 3.52}, "equal_relaxation_times": {"field along a": 3.72, "field along c": 5.37, "mean": 4.27}}, "LAK": {"equal_mean_free_paths": {"field along a": 7.71, "field along c": 3.46, "mean": 6.29}, "equal_relaxation_times": {"field along a": 6.36, "field along c": 5.22, "mean": 5.98}}, "HSE06": {"equal_mean_free_paths": {"field along a": 7.22, "field along c": 4.04, "mean": 6.16}, "equal_relaxation_times": {"field along a": 5.69, "field along c": 5.92, "mean": 5.77}}, "r²SCAN with spin–orbit coupling": {"equal_mean_free_paths": {"field along a": 6.22, "field along c": 3.19, "mean": 5.21}, "equal_relaxation_times": {"field along a": 5.54, "field along c": 5.21, "mean": 5.43}}}, "its_mean_for_equal_paths": {"sign": "All 5 methods with a value have it positive, though they share that assumption.", "range_across_methods_1e-10_m3_C": 2.77, "as_percent_of_their_mean_size": 53.0}, "from_that_mean": {"r²SCAN": {"sign": "as of holes", "Hall_density_1e22_per_cm3": 1.2, "Hall_density_per_atom": 0.303, "Hall_mobility_for_each_nm_of_path_cm2_V_s": 2.03}, "PBEsol": {"sign": "as of holes", "Hall_density_1e22_per_cm3": 1.77, "Hall_density_per_atom": 0.448, "Hall_mobility_for_each_nm_of_path_cm2_V_s": 1.46}, "LAK": {"sign": "as of holes", "Hall_density_1e22_per_cm3": 0.992, "Hall_density_per_atom": 0.25, "Hall_mobility_for_each_nm_of_path_cm2_V_s": 2.35}, "HSE06": {"sign": "as of holes", "Hall_density_1e22_per_cm3": 1.01, "Hall_density_per_atom": 0.256, "Hall_mobility_for_each_nm_of_path_cm2_V_s": 2.31}, "r²SCAN with spin–orbit coupling": {"sign": "as of holes", "Hall_density_1e22_per_cm3": 1.2, "Hall_density_per_atom": 0.302, "Hall_mobility_for_each_nm_of_path_cm2_V_s": 2.04}}, "by_band_in_r²SCAN_for_equal_paths": {"about": "The bands near the Fermi level, upwards in energy, but for those with next to no part. Two that a screw axis sticks together on a face of the zone count as one.", "bands": [{"percent_of_the_conductivity": 10.8, "part_of_the_mean_Hall_coefficient_1e-10_m3_C": 7.75}, {"percent_of_the_conductivity": 31.5, "part_of_the_mean_Hall_coefficient_1e-10_m3_C": 2.14}, {"percent_of_the_conductivity": 37.6, "part_of_the_mean_Hall_coefficient_1e-10_m3_C": -4.16}, {"percent_of_the_conductivity": 19.9, "part_of_the_mean_Hall_coefficient_1e-10_m3_C": -0.206}, {"percent_of_the_conductivity": 0.2, "part_of_the_mean_Hall_coefficient_1e-10_m3_C": -0.33}]}, "magnetoresistance": {"about": "The rise of the resistivity in a field, in % and to no finer than 0.001, for equal paths. It depends only on the field times the path. A mean is over fields and currents along x, y and z. These values have no lab check.", "transverse_mean": {"r²SCAN": {"100 T nm": 3.6, "1000 T nm": 100.0}, "PBEsol": {"100 T nm": 3.8, "1000 T nm": 110.0}, "LAK": {"100 T nm": 3.8, "1000 T nm": 110.0}, "HSE06": {"100 T nm": 3.9, "1000 T nm": 110.0}, "r²SCAN with spin–orbit coupling": {"100 T nm": 3.5, "1000 T nm": 100.0}}, "longitudinal_mean": {"r²SCAN": {"100 T nm": 2.0, "1000 T nm": 32.0}, "PBEsol": {"100 T nm": 2.1, "1000 T nm": 33.0}, "LAK": {"100 T nm": 2.1, "1000 T nm": 31.0}, "HSE06": {"100 T nm": 2.2, "1000 T nm": 32.0}, "r²SCAN with spin–orbit coupling": {"100 T nm": 1.9, "1000 T nm": 31.0}}, "in_r²SCAN_at_100_T_nm": {"field along x": {"current along x": 0.67, "current along y": 0.82, "current along z": 6.2}, "field along y": {"current along x": 0.83, "current along y": 0.67, "current along z": 6.2}, "field along z": {"current along x": 3.8, "current along y": 3.8, "current along z": 4.6}}}, "Fermi_surface": {"r²SCAN": {"rho_lambda_1e-16_ohm_m2": {"along a": 18.9, "along c": 87.5, "mean": 25.6}, "mean_speed_1e5_m_s": 5.24, "ballistic_conductance_1e15_S_m2": {"(0001)": 0.131, "(10-10)": 0.349, "(11-20)": 0.354, "(10-11)": 0.347}}, "PBEsol": {"rho_lambda_1e-16_ohm_m2": {"along a": 18.2, "along c": 66.4, "mean": 24.0}, "mean_speed_1e5_m_s": 4.82, "ballistic_conductance_1e15_S_m2": {"(0001)": 0.158, "(10-10)": 0.366, "(11-20)": 0.371, "(10-11)": 0.364}}, "LAK": {"rho_lambda_1e-16_ohm_m2": {"along a": 19.7, "along c": 98.7, "mean": 26.8}, "mean_speed_1e5_m_s": 5.27, "ballistic_conductance_1e15_S_m2": {"(0001)": 0.121, "(10-10)": 0.334, "(11-20)": 0.339, "(10-11)": 0.332}}, "HSE06": {"rho_lambda_1e-16_ohm_m2": {"along a": 19.6, "along c": 99.8, "mean": 26.7}, "mean_speed_1e5_m_s": 5.99, "ballistic_conductance_1e15_S_m2": {"(0001)": 0.118, "(10-10)": 0.335, "(11-20)": 0.341, "(10-11)": 0.333}}, "r²SCAN with spin–orbit coupling": {"rho_lambda_1e-16_ohm_m2": {"along a": 18.9, "along c": 88.5, "mean": 25.6}, "mean_speed_1e5_m_s": 5.22, "ballistic_conductance_1e15_S_m2": {"(0001)": 0.131, "(10-10)": 0.349, "(11-20)": 0.354, "(10-11)": 0.347}}}, "at_0_K": {"Hall_coefficient_1e-10_m3_C": {"r²SCAN": {"equal_mean_free_paths": {"field along a": 7.13, "field along c": 3.41, "mean": 5.89}, "equal_relaxation_times": {"field along a": 6.09, "field along c": 5.18, "mean": 5.79}}}, "largest_change_of_a_component_with_finer_meshes_and_sheets_in_r²SCAN": {"equal_mean_free_paths": {"1e-10_m3_C": 0.051, "percent_of_the_largest_component": 0.7}, "equal_relaxation_times": {"1e-10_m3_C": 0.047, "percent_of_the_largest_component": 0.8}}}, "copper_calculated_likewise": {"Hall_coefficient_at_295_K_1e-10_m3_C": {"with_the_phonons'_scattering": {"r²SCAN": -0.399, "PBEsol": -0.389, "RPBE": -0.477}, "equal_mean_free_paths": {"r²SCAN": -0.357, "PBEsol": -0.358, "LAK": -0.35, "HSE06": -0.375}, "equal_relaxation_times": {"r²SCAN": -0.452, "PBEsol": -0.453, "LAK": -0.444, "HSE06": -0.472}}, "transverse_magnetoresistance_at_100_T_nm_percent": {"r²SCAN": 0.027, "PBEsol": 0.027, "LAK": 0.027, "HSE06": 0.028}}, "structure_in_r²SCAN": {"conventional_cell": {"lengths_A": [5.8566, 5.8566, 35.6601], "angles_deg": [90.0, 90.0, 120.0]}, "primitive_vectors_A": [[2.9283, 1.6907, 11.8867], [-2.9283, 1.6907, 11.8867], [0.0, -3.3813, 11.8867]], "fractional_sites": [["Sr", 0.0, 0.0, 0.0], ["Sr", 0.1832, 0.1832, 0.1832], ["Sr", 0.8168, 0.8168, 0.8168], ["Sr", 0.2832, 0.2832, 0.2832], ["Sr", 0.7168, 0.7168, 0.7168], ["Al", 0.5, 0.5, 0.5], ["Al", 0.3763, 0.3763, 0.3763], ["Al", 0.6237, 0.6237, 0.6237], ["Al", 0.2643, 0.7746, 0.2643], ["Al", 0.2643, 0.2643, 0.7746], ["Al", 0.7746, 0.2643, 0.2643], ["Al", 0.7357, 0.2254, 0.7357], ["Al", 0.2254, 0.7357, 0.7357], ["Al", 0.7357, 0.7357, 0.2254]]}, "notes_on_the_results": {"doubts": ["In r²SCAN its ρλ differs 4.6-fold between directions, so a polycrystal's Hall coefficient can lie far from this mean."]}, "run_times": ["r²SCAN relaxation of the crystal, with a search for lower electronic states, in our DFT code (14 atoms): 318 s on 32 vCPUs (Intel Xeon).", "r²SCAN Fermi sheets at 295 K, with their orbits in a magnetic field, in our DFT code (14 atoms): 536 s on 16 vCPUs (Intel Xeon).", "r²SCAN Fermi sheets at 0 K, with their orbits in a magnetic field, in our DFT code, 2 runs (14 atoms): 31 to 63 s each on 16 vCPUs (AMD EPYC).", "PBEsol Fermi sheets at 295 K, with their orbits in a magnetic field, in our DFT code, in which at least one calculation stopped for want of memory: 174 s on 16 vCPUs (Intel Xeon).", "PBEsol Fermi sheets at 295 K, with their orbits in a magnetic field, in our DFT code (14 atoms): 43 s on 16 vCPUs (Intel Xeon).", "LAK Fermi sheets at 295 K, with their orbits in a magnetic field, in our DFT code (14 atoms): 198 s on 16 vCPUs (AMD EPYC).", "HSE06 Fermi sheets at 295 K, with their orbits in a magnetic field, in our DFT code (14 atoms): 593 s on 16 vCPUs (Intel Xeon).", "r²SCAN with spin–orbit coupling Fermi sheets at 295 K, with their orbits in a magnetic field, in our DFT code, in which at least one calculation stopped for want of memory: 460 s on 16 vCPUs (Intel Xeon).", "r²SCAN with spin–orbit coupling Fermi sheets at 295 K, with their orbits in a magnetic field, in our DFT code (14 atoms): 269 s on 16 vCPUs (Intel Xeon).", "PBEsol Fermi sheets at 295 K, for the sum over their triangles, in our DFT code (14 atoms): 42 s on 16 vCPUs (AMD EPYC).", "r²SCAN with spin–orbit coupling Fermi sheets at 295 K, for the sum over their triangles, in our DFT code (14 atoms): 153 s on 16 vCPUs (AMD EPYC)."]}